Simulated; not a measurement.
{"title": "S in place of Si, by its depth in Si(001)-2×1, with its top two layers of Ge", "sort": "surface segregation", "process": "epitaxy on Si from the vapour, or its doping, pretreatment or contamination", "equation": "S (deep) + Si (shallow) → S (shallow) + Si (deep)", "surface": "Si(001)-2×1, with its top two layers of Ge: rows of dimers, eight to a cell. It is clean.", "series": [{"series": "surface segregation, as the dopant changes (crystal: Si; face: (001)-2×1; cover: none; top layers: with its top two layers of Ge; where the dopant replaces only Si, whose outermost layer is the buried third one)", "what_changes": "the dopant", "here": "S"}, {"series": "surface segregation, as the top layers change (dopant: S; crystal: Si; face: (001)-2×1; cover: none)", "what_changes": "the top layers", "here": "with its top two layers of Ge, where the dopant replaces only Si, whose outermost layer is the buried third one"}], "method": {"slab": "The slab has 14 atomic layers, and was built at the bulk's r²SCAN+rVV10 lattice constants. Its lowest two layers are held, as is the underside's ending of H. The top's reconstruction and cover were chosen, and weren't tested against others. The dopant was relaxed from the lattice's sites, and from those with four neighbours in the lattice also with one bond stretched. No other form, such as an interstitial, was searched for. For this record DFT relaxed all but the 64 held atoms of the slab's 256 (Ge₃₂Si₁₉₁H₃₂S), in a periodic cell of 15.37 by 15.37 Å at 90° (2.36 nm²) that is 32.5 Å high.", "dft": "Plane-wave PAW DFT in our DFT code, with a cutoff of 510 eV (around which the plane waves fade out), the single k-point (0.25, 0.25), Gaussian smearing of 0.02 eV and a dipole correction. Structures were converged on r²SCAN+rVV10's own forces, to 0.03 eV/Å unless a doubt says otherwise, by our optimiser, in which a learned potential only chooses the next point. Each energy is then a single point with a search for lower electronic states, magnetic ones included. The values in HSE06-D3(BJ), rev-vdW-DF2 and RPBE are such single points on r²SCAN+rVV10's structures, and not those methods' own minima or saddles. RPBE has no dispersion term, so can put a state that dispersion binds, as it does a large adsorbed molecule, far too high.", "search": "Each slab was relaxed by DFT from the built lattice, with no search for rebuilt forms, so a lower form may exist."}, "known_errors": ["This sort of step missed our check against measurements. Against 6 measured segregation enthalpies on Si(001) and Ge(001), r²SCAN+rVV10 was off by 0.29 eV on average (53% of their mean size), and too low in 4. On the same structures the error was 0.30 eV (53%) in HSE06-D3(BJ), 0.26 eV (47%) in rev-vdW-DF2, 0.28 eV (51%) in RPBE. Of 9 differences over 0.3 eV between those cases, r²SCAN+rVV10 had the right sign in 8, and was off by 0.39 eV (72%) on average. The references are all one laboratory's, from growth that may not have reached equilibrium, and no compound was checked.", "On our structures, mostly of non-metals, VASP's single points repeated 133 of r²SCAN+rVV10's barriers to 0.008 eV on average (1% of their mean size), and 159 reaction energies to 0.012 eV (1%). A finer k-mesh moved such values by under 0.01 eV on average (under 1%), and by 0.17 eV at most.", "Segregation energies can depend more on the k-mesh than that average, where the dopant gives a carrier. A dopant can also give its carrier to the surface's own states, and its energy then needn't have levelled off by the deep reference's layer.", "Energies are electronic ones, extrapolated to no smearing, with no zero-point, thermal or entropy terms and no spin–orbit coupling. They hold for this slab and coverage, and the slab's size wasn't varied for this case."], "doubts": ["Some of these results are doubtful; see the notes after them."], "values": [{"quantity": "segregation energy to the third atomic layer (between the dimer rows)", "definition": "The neutral slab's energy with the S atom there, less that with it in the ninth atomic layer, so it's negative where the shallower site is favoured. There is one S atom to 236 Å² of the face, so neither state is the dilute bulk's.", "eV": {"r²SCAN+rVV10": -0.57, "HSE06-D3(BJ)": -0.64, "rev-vdW-DF2": -0.54, "RPBE": -0.66}, "agreement": "The slab's 3 methods with dispersion agree on the sign, and span 0.10 eV, or 18% of r²SCAN+rVV10's value. RPBE, without dispersion, has the same sign as r²SCAN+rVV10."}, {"quantity": "segregation energy to the third atomic layer (under a dimer row)", "definition": "As for the value before, at this site.", "eV": {"r²SCAN+rVV10": -1.39, "HSE06-D3(BJ)": -1.51, "rev-vdW-DF2": -1.36, "RPBE": -1.4}, "agreement": "The slab's 3 methods with dispersion agree on the sign, and span 0.15 eV, or 11% of r²SCAN+rVV10's value. RPBE, without dispersion, has the same sign as r²SCAN+rVV10."}, {"quantity": "segregation energy to the fourth atomic layer (between the dimer rows)", "definition": "As for the value before, at this site.", "eV": {"r²SCAN+rVV10": -0.21, "HSE06-D3(BJ)": -0.23, "rev-vdW-DF2": -0.21, "RPBE": -0.22}, "agreement": "The slab's 3 methods with dispersion agree on the sign, and span 0.02 eV, or 10% of r²SCAN+rVV10's value. RPBE, without dispersion, has the same sign as r²SCAN+rVV10."}, {"quantity": "segregation energy to the fourth atomic layer (under a dimer row)", "definition": "As for the value before, at this site.", "eV": {"r²SCAN+rVV10": -1.44, "HSE06-D3(BJ)": -1.43, "rev-vdW-DF2": -1.27, "RPBE": -1.33}, "agreement": "The slab's 3 methods with dispersion agree on the sign, and span 0.17 eV, or 12% of r²SCAN+rVV10's value. RPBE, without dispersion, has the same sign as r²SCAN+rVV10."}, {"quantity": "segregation energy to the sixth atomic layer", "definition": "As for the value before, at this site.", "eV": {"r²SCAN+rVV10": -0.17, "HSE06-D3(BJ)": -0.28, "rev-vdW-DF2": 0.0, "RPBE": -0.06}, "agreement": "The slab's 3 methods with dispersion span 0.28 eV, or 165% of r²SCAN+rVV10's value. RPBE, without dispersion, has the same sign as r²SCAN+rVV10."}], "notes": ["HSE06-D3(BJ)'s values are less sure, since the program warned of the state “S in the fourth atomic layer (between the dimer rows)”, the state “S in the sixth atomic layer” and the state “S in the ninth atomic layer” (dispersion reference change, gap may close)."], "states": {"about": "All of these are r²SCAN+rVV10's, unless a key names another method. An atom's number is its place in the cell, and a bonded neighbour is any atom within about 1.3 times the sum of the covalent radii, which at a saddle can be a mere contact. Bader's charges are left out where their basins were doubtful, and on a slab with covalent bonds between like atoms, where their signs can mislead. Löwdin's are on another scale, and are too positive by the electrons that their orbitals miss, as their mean shows. Atoms' moments are Hirshfeld's. A slab's gap and edges are those of the whole thin slab at its k-points, surface states and underside included, so they aren't the material's own. Those points omit Γ, so they can overstate even the slab's gap, and serve only to compare states. The dipole is the whole cell's, and is positive where its positive end is on top.", "each": [{"state": "S in the third atomic layer (between the dimer rows)", "formula": "Ge₃₂Si₁₉₁H₃₂S", "forms_relaxed_by_dft": 3, "bonded_neighbours_Å": {"S38": "Si58 2.30, Si54 2.30, Ge23 2.72, Ge22 2.72"}, "loewdin_charges_e": {"S38": -0.09, "mean of all atoms": 0.04}, "moments_muB": {"cell": 0.0, "Ge8": -0.41, "Ge9": 0.41, "Ge22": 0.11, "Ge23": -0.11}, "gap_eV": {"r²SCAN+rVV10": 0.53, "HSE06-D3(BJ)": 0.78}, "band_edges_from_the_vacuum_eV": {"r²SCAN+rVV10": {"highest_filled": -4.85, "lowest_empty": -4.32}, "HSE06-D3(BJ)": {"highest_filled": -4.86, "lowest_empty": -4.09}}, "dipole_e_Å": -0.2, "positions_Å": "Ge22 3.57 6.05 23.44; Ge23 7.96 5.48 23.44; S38 5.77 5.77 21.86; Si54 5.78 3.86 20.57; Si58 5.75 7.67 20.57"}, {"state": "S in the third atomic layer (under a dimer row)", "formula": "Ge₃₂Si₁₉₁H₃₂S", "forms_relaxed_by_dft": 3, "bonded_neighbours_Å": {"S39": "Si55 2.27, Si59 2.28, Ge23 2.52, Ge24 2.65"}, "loewdin_charges_e": {"S39": -0.06, "mean of all atoms": 0.04}, "gap_eV": {"r²SCAN+rVV10": 0.63, "HSE06-D3(BJ)": 0.98}, "band_edges_from_the_vacuum_eV": {"r²SCAN+rVV10": {"highest_filled": -5.07, "lowest_empty": -4.44}, "HSE06-D3(BJ)": {"highest_filled": -5.17, "lowest_empty": -4.19}}, "dipole_e_Å": -0.3, "positions_Å": "Ge23 7.80 5.60 23.34; Ge24 11.50 5.68 23.51; S39 9.64 5.74 21.62; Si55 9.60 3.82 20.41; Si59 9.61 7.67 20.40"}, {"state": "S in the fourth atomic layer (between the dimer rows)", "formula": "Ge₃₂Si₁₉₁H₃₂S", "forms_relaxed_by_dft": 3, "bonded_neighbours_Å": {"S58": "Si74 2.35, Si75 2.36, Si38 2.40"}, "loewdin_charges_e": {"S58": -0.09, "mean of all atoms": 0.04}, "moments_muB": {"cell": 0.0, "Ge16": 0.23, "Si42": 0.12, "Ge9": -0.11}, "gap_eV": {"r²SCAN+rVV10": 0.15, "HSE06-D3(BJ)": 0.25}, "band_edges_from_the_vacuum_eV": {"r²SCAN+rVV10": {"highest_filled": -4.47, "lowest_empty": -4.32}, "HSE06-D3(BJ)": {"highest_filled": -4.34, "lowest_empty": -4.09}}, "dipole_e_Å": -0.25, "positions_Å": "Si38 5.76 5.75 21.98; S58 5.76 7.63 20.49; Si74 3.85 7.66 19.12; Si75 7.67 7.66 19.11"}, {"state": "S in the fourth atomic layer (under a dimer row)", "formula": "Ge₃₂Si₁₉₁H₃₂S", "forms_relaxed_by_dft": 3, "bonded_neighbours_Å": {"S59": "Si75 2.29, Si76 2.29, Si43 2.30"}, "loewdin_charges_e": {"S59": -0.1, "mean of all atoms": 0.04}, "gap_eV": {"r²SCAN+rVV10": 0.46, "HSE06-D3(BJ)": 0.76}, "band_edges_from_the_vacuum_eV": {"r²SCAN+rVV10": {"highest_filled": -4.85, "lowest_empty": -4.39}, "HSE06-D3(BJ)": {"highest_filled": -4.92, "lowest_empty": -4.15}}, "dipole_e_Å": -0.39, "positions_Å": "Si43 9.58 9.55 21.75; S59 9.61 7.72 20.36; Si75 7.67 7.72 19.16; Si76 11.56 7.72 19.17"}, {"state": "S in the sixth atomic layer", "formula": "Ge₃₂Si₁₉₁H₃₂S", "forms_relaxed_by_dft": 3, "bonded_neighbours_Å": {"S87": "Si102 2.31, Si71 2.34, Si75 2.35"}, "loewdin_charges_e": {"S87": -0.08, "mean of all atoms": 0.04}, "moments_muB": {"cell": 0.0, "Ge16": 0.51, "Si103": -0.35}, "gap_eV": {"r²SCAN+rVV10": 0.37, "HSE06-D3(BJ)": 0.61}, "band_edges_from_the_vacuum_eV": {"r²SCAN+rVV10": {"highest_filled": -4.76, "lowest_empty": -4.39}, "HSE06-D3(BJ)": {"highest_filled": -4.76, "lowest_empty": -4.15}}, "dipole_e_Å": -0.38, "positions_Å": "Si71 7.56 3.82 19.26; Si75 7.60 7.70 19.25; S87 7.48 5.75 17.94; Si102 5.68 5.76 16.49"}, {"state": "S in the ninth atomic layer", "formula": "Ge₃₂Si₁₉₁H₃₂S", "forms_relaxed_by_dft": 3, "bonded_neighbours_Å": {"S139": "Si151 2.44, Si155 2.44, Si122 2.46, Si123 2.48"}, "loewdin_charges_e": {"S139": -0.09, "mean of all atoms": 0.04}, "moments_muB": {"cell": 0.0}, "gap_eV": {"r²SCAN+rVV10": 0.08, "HSE06-D3(BJ)": 0.12}, "band_edges_from_the_vacuum_eV": {"HSE06-D3(BJ)": {"highest_filled": -4.19, "lowest_empty": -4.08}}, "dipole_e_Å": -0.36, "positions_Å": "Si122 5.68 7.69 15.16; Si123 9.70 7.68 15.20; S139 7.70 7.69 13.75; Si151 7.70 5.69 12.35; Si155 7.69 9.69 12.35"}]}, "notes_on_the_results": {"doubts": ["As DFT relaxed the state “S in the fourth atomic layer (under a dimer row)”, Ge7–Si39 formed, and Si39–S59 parted.", "As DFT relaxed the state “S in the sixth atomic layer”, Si75–S87 formed.", "The slab is bonded otherwise in the state “S in the fourth atomic layer (under a dimer row)” than in “S in the ninth atomic layer” (Ge7–Si39 and Ge8–Si39 formed, and Si39–S59 parted), so the energy between them includes that rebuilding.", "In the state “S in the sixth atomic layer”, S87–Si103 has opened to 2.84 Å, so the dopant doesn't have all of that site's bonds.", "In the deep reference the dopant's electrons are spread out, while with the dopant in a shallower site they're trapped on one or two other atoms. That value includes this trapping, which a hybrid tends to favour."]}, "run_times": ["r²SCAN+rVV10 relaxation in our DFT code, with the learned potential PET-MAD choosing the steps, 27 runs (256 atoms): 220 to 1,454 s each on 16 vCPUs (AMD EPYC, Intel Xeon).", "r²SCAN+rVV10 single point in our DFT code, with a search for lower electronic states, 27 runs (256 atoms): 269 to 2,875 s each on 16 vCPUs (AMD EPYC, AMD EPYC 9755, Intel Xeon, Intel Xeon Platinum 8488C).", "rev-vdW-DF2 single point in our DFT code, with a search for lower electronic states, 6 runs (256 atoms): 167 to 1,548 s each on 16 vCPUs (AMD EPYC, Intel Xeon).", "RPBE single point in our DFT code, with a search for lower electronic states, 6 runs (256 atoms): 182 to 774 s each on 16 vCPUs (AMD EPYC, Intel Xeon).", "HSE06-D3(BJ) single point in our DFT code, with a search for lower electronic states, 6 runs (256 atoms): 44 to 215 s each on one H100."]}